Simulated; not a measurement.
{"formula": "In2S3", "space_group": "Pbam", "property": "orbital make-up of the electronic states", "method": {"name": "r²SCAN+rVV10, with Löwdin's projections of the states", "program": "our DFT code", "known_error": "In our tests on 61 crystals, our DFT code and VASP agreed within 0.05 eV on a centre and 1 point on a share nine times in ten, but another choice of orbitals often changes a share by 10 to 60% of itself, and typically moves a centre by 0.1 eV, or by 0.3 for an early metal's d and 0.7 for a metal's p."}, "notes": ["Our DFT code projects the states on free atoms' orbitals, made orthogonal by Löwdin's method, and our own script averages over energy, so counts and shares are approximate.", "A shell's centre is the mean energy of the middle 80% of its filled states, over all its element's atoms, and its marks are the means around their 10% and 90% points. Its count includes its share of the bonds, so a formally empty shell has one too.", "Energies are from the valence-band top, and states are counted down to −17 eV. A shell may have gaps between its marks, so its centre is a mean and needn't be a level. Weight in a distant band can pull a mark far out, and the centre too.", "The shares of the highest filled and the lowest empty state are means over any states that are degenerate with them. Those within 0.3 eV can differ, since a flatter band nearby can outweigh that state.", "The rest of the states lies in shells that aren't named, such as most elements' outer s, or in no orbital, as between the atoms.", "These states are calculated without spin–orbit coupling, which would split In 5p.", "The remaining notes are on the crystal's structure and ground state.", "The gap in r²SCAN+rVV10 is typically 20 to 30% too narrow, by our tests."], "structure": {"cell": {"a": 9.534, "b": 13.2, "c": 3.796}, "sites": [["In", "4g", 0.2414, 0.2411, 0], ["In", "4h", 0.2211, 0.9633, 0.5], ["S", "4g", 0.0726, 0.8804, 0], ["S", "4g", 0.1661, 0.5695, 0], ["S", "4h", 0.1061, 0.3119, 0.5]], "relaxed_in": "r²SCAN+rVV10", "starting_structure": "a calculated one from the Open Quantum Materials Database"}, "values": {"filled_shells": {"In 5s": {"electrons_per_atom": 0.9, "centre_eV": -5.73, "lower_mark_eV": -12.5, "upper_mark_eV": -3.3}, "In 5p": {"electrons_per_atom": 1.5, "centre_eV": null, "lower_mark_eV": null, "upper_mark_eV": -1.4}, "S 3p": {"electrons_per_atom": 4.6, "centre_eV": -2.11, "lower_mark_eV": -4.9, "upper_mark_eV": -0.4}}, "shares_within_0.3_eV_of_the_valence_band_top_percent": {"S 3p": 95, "In 5p": 2, "the rest": 3}, "shares_within_0.3_eV_of_the_conduction_band_bottom_percent": {"In 5s": 47, "S 3p": 29, "In 5p": 6, "the rest": 19}, "shares_of_the_highest_filled_state_percent": {"S 3p": 96, "In 5p": 2, "the rest": 3}, "shares_of_the_lowest_empty_state_percent": {"In 5s": 51, "S 3p": 26, "In 5p": 3, "the rest": 20}}, "ground_state": {"method": "r²SCAN+rVV10", "program": "our DFT code", "energy_above_hull_meV_per_atom": 73, "magnetic_order": "none"}, "notes_on_the_results": {"notes": ["Part of In 5p lies far down, among the s bands, which pull its lower mark down to −12.6 eV, and can pull its centre too, which comes out at −5.56 eV, so neither is given as a value.", "The remaining notes are on the crystal's structure and ground state.", "The crystal's relaxation began in space group P2_1/c with 20 atoms in the primitive cell, and ended within 0.03 Å of the higher symmetry of space group Pbam.", "The crystal lies 73 meV per atom above another structure of this formula, a measured one (COD 4000813) in space group I4_1/amd."]}, "run_times": {"this_property": ["Our DFT code, r²SCAN+rVV10 single point with density of states (20 atoms, 63 k-points, 450-point k-mesh for the density of states): 40 s on 16 vCPUs (AMD EPYC)."]}}